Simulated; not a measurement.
{"formula": "Pd12Au3Ga", "space_group": "P4/mmm", "property": "plasma frequency and Fermi velocity", "method": {"name": "r²SCAN", "program": "The DFT code and BoltzTraP2 26.3.1", "known_error": "In our tests on 28 metals, its plasma frequencies missed the measured ones by 13% in the median and were mostly too high, most of all in the magnets Fe and FeSn, at 1.7 and 2.6 times the measured."}, "notes": ["BoltzTraP2 interpolated the bands from 10008 irreducible k-points. The sums over the Fermi surface are at 300 K, without spin–orbit coupling. The plasma frequency is Drude's, unscreened. All electrons are taken to have one mean free path λ, which isn't calculated. Correlations that make electrons heavier are left out.", "These are the figures of the magnetic order that is given, and can change much with that order."], "caution": "The crystal's structure or ground state is in some doubt; see the notes after the results.", "values": {"plasma_frequency_eV": 4.92, "rms_fermi_velocity_1e5_m_per_s": 3.69, "resistivity_times_mean_free_path_1e-16_ohm_m2": 9.3, "lowest_plasma_frequency_eV": 4.74, "highest_plasma_frequency_eV": 5.01, "resistivity_times_mean_free_path_along_best_axis_1e-16_ohm_m2": 9.09, "resistivity_times_mean_free_path_along_worst_axis_1e-16_ohm_m2": 9.76, "spin_polarisation_of_current_percent": 4}, "structure": {"cell": {"a": 3.972, "c": 15.525}, "sites": [["Pd", "1a", 0, 0, 0], ["Pd", "1b", 0, 0, 0.5], ["Pd", "2g", 0, 0, 0.2542], ["Pd", "4i", 0, 0.5, 0.1272], ["Pd", "4i", 0, 0.5, 0.3826], ["Au", "1c", 0.5, 0.5, 0], ["Au", "2h", 0.5, 0.5, 0.2546], ["Ga", "1d", 0.5, 0.5, 0.5]], "relaxed_in": "r²SCAN", "starting_structure": "a calculated one from the Alexandria database"}, "ground_state": {"method": "r²SCAN", "program": "dft", "energy_above_hull_meV_per_atom": 9, "magnetic_order": "ferromagnetic", "kind_of_order_is_decided_in_this_method": false}, "notes_on_the_results": {"notes": ["The plasma frequency is 5.01 eV in the ab plane and 4.74 along c, with a root mean square of 4.92.", "The resistivity times λ is 9.09 × 10⁻¹⁶ Ω m² in the ab plane and 9.76 along c, with a harmonic mean of 9.30.", "The mean plasma frequency is 3.56 eV for the majority spin and 3.40 eV for the minority spin, which add in squares. In these sums the two spins have 0.47 and 0.58 states per eV and atom, with root-mean-square velocities of 3.99 and 3.43 × 10⁵ m/s. With one relaxation time, the current's spin polarisation is 4%, in favour of the majority spin.", "The remaining notes are on the crystal's structure and ground state.", "DFT often gives a metal weak moments that the real one lacks, so this one's may not be real."]}, "run_times": {"this_property": ["r²SCAN single point with band energies, 72 runs (16 atoms, 864 k-points, spin-polarised): from 47 s (bands at 44 k-points) to 3.1 min (bands at 160 k-points) on 16 vCPUs, summing to 1.8 h.", "BoltzTraP2, band interpolation and Boltzmann transport, 5 runs (16 atoms, 34 bands): from 11 s (44 irreducible k-points) to 39 s (1,377 irreducible k-points) on 4 vCPUs (AMD EPYC), summing to 1.8 min.", "BoltzTraP2, band interpolation and Boltzmann transport, 2 runs (16 atoms, 34 bands): 2.1 min (3,750 irreducible k-points) and 9.9 min (10,008 irreducible k-points) on 32 vCPUs.", "Together these used 36 vCPU-hours."]}}